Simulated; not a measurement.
{"formula": "Mg2Ir5InB2", "space_group": "P4/mbm", "property": "relaxed structure and formation energy", "method": {"name": "r²SCAN", "program": "our DFT code", "known_error": "On alloys and other crystals with few anions or none in our tests, it missed measured formation enthalpies by 0.05 eV per atom and volumes by 1.5% on average. Its competing phases and elements may have used any of our builds. Put on one zero, their energies agreed within 0.13 meV per atom in nine of ten, but about one magnetic run in fifty ended in another state."}, "notes": ["A learned potential took the relaxation's first steps, and DFT finished it. No distortion of lower symmetry was looked for, except any that an order of spins or orbitals brings, so the crystal may be unstable against one.", "The values with spin–orbit coupling rest on a further run, with no atom moved. All the others leave it out. In our tests on six compounds, our DFT code and VASP differed by 0.01 eV per atom on average in the coupling's effect on the formation energy.", "The hull is built from a list of measured and predicted phases of these elements, in the same method. Most of those were relaxed by a learned potential and then loosely by DFT, which in a few left the potential's cell as it was.", "In our tests the cohesive energies of 22 transition metals missed by 0.4 eV per atom on average, and a compound carries its elements' errors in proportion.", "The states at the Fermi level are averaged over about 0.1 eV.", "A label such as Ir1 counts that element's sites, in the structure's order.", "Our list of phases has no other structure of this formula, so none was compared."], "structure": {"cell": {"a": 9.633, "c": 2.96}, "sites": [["Mg", "4g", 0.1775, 0.6775, 0], ["Ir", "2c", 0, 0.5, 0.5], ["Ir", "8j", 0.0713, 0.2241, 0.5], ["In", "2a", 0, 0, 0], ["B", "4g", 0.3776, 0.8776, 0]], "relaxed_in": "r²SCAN", "before_relaxation": {"source": "a calculated one from the Alexandria database", "space_group": "P4/mbm", "cell": {"a": 9.737, "c": 2.977}, "sites": [["Mg", "4g", 0.1784, 0.6784, 0], ["Ir", "2c", 0, 0.5, 0.5], ["Ir", "8j", 0.0688, 0.2255, 0.5], ["In", "2a", 0, 0, 0], ["B", "4g", 0.3764, 0.8764, 0]]}}, "values": {"formation_energy_eV_per_atom": -0.465, "energy_above_hull_meV_per_atom": 0, "cohesive_energy_eV_per_atom": 5.85, "band_gap_eV": 0.0, "states_at_fermi_level_per_eV_per_atom": 0.25, "unenhanced_sommerfeld_coefficient_mJ_per_K2_per_mol_of_atoms": 0.59, "density_g_per_cm3": 13.86, "volume_Å3_per_atom": 13.73, "magnetic_order": "none", "formation_energy_with_spin_orbit_eV_per_atom": -0.442, "band_gap_with_spin_orbit_eV": 0.0, "states_at_fermi_level_with_spin_orbit_per_eV_per_atom": 0.26, "dimensions_of_bonding": 3, "is_polar": false, "nearest_neighbours_Å": {"Ir–B": 2.15, "Ir–In": 2.71, "Mg–B": 2.73}, "neighbours": {"Mg": "3 B (1 at 2.73 and 2 at 2.94 Å), 10 Ir (2 at 2.84, 4 at 2.87 and 4 at 2.97 Å) and 2 Mg at 2.96 Å", "Ir1": "4 B at 2.23 Å, 6 Ir (4 at 2.75 and 2 at 2.96 Å) and 4 Mg at 2.84 Å", "Ir2": "2 B at 2.15 Å (87° apart), 2 In at 2.71 Å, 4 Ir (1 at 2.75, 1 at 2.79 and 2 at 2.96 Å) and 4 Mg (2 at 2.87 and 2 at 2.97 Å)", "In": "8 Ir at 2.71 Å and 2 In at 2.96 Å", "B": "6 Ir (4 at 2.15 and 2 at 2.23 Å) and 3 Mg (1 at 2.73 and 2 at 2.94 Å)"}, "shortest_distances_of_other_pairs_Å": {"Mg–In": 3.55}, "lowest_mixture_of_other_formulas": [{"formula": "Mg6Ir11B6", "space_group": "Pmmm", "share_of_atoms": 0.719, "formation_energy_eV_per_atom": -0.522, "structure_is_by_analogy": true}, {"formula": "MgIr7", "space_group": "Fm-3m", "share_of_atoms": 0.1, "formation_energy_eV_per_atom": -0.155, "structure_is_from": "Alexandria"}, {"formula": "IrIn2", "space_group": "Fm-3m", "share_of_atoms": 0.094, "formation_energy_eV_per_atom": -0.282, "structure_is_from": "Alexandria"}, {"formula": "Ir3In3B", "space_group": "P-62m", "share_of_atoms": 0.087, "formation_energy_eV_per_atom": -0.304, "structure_is_from": "our own calculations"}], "energy_above_that_mixture_meV_per_atom": -21}, "notes_on_the_results": {"notes": ["The formation energy is relative to hcp Mg, fcc Ir, tetragonal In and α-rhombohedral B.", "The relaxed crystal is itself among the listed phases, one from Alexandria.", "No lower state came from starting with parallel spins.", "Its electrons could fill whole bands, but these overlap the next by at least 1.73 eV."]}, "run_times": {"relaxation_and_ground_state": ["The learned potential PET-MAD, first guess at the structure, which DFT may not use (20 atoms): 14 s on 4 vCPUs (AMD EPYC).", "Our DFT code, r²SCAN single point, 4 runs (20 atoms): from 11 s (112 k-points, light settings) to 62 s (112 k-points, spin-polarised, light settings) on 4 vCPUs, summing to 1.8 min.", "Our DFT code, r²SCAN single point (20 atoms, 324 k-points): 8 s on 16 vCPUs (AMD EPYC).", "Our DFT code, r²SCAN relaxation (20 atoms, 144 k-points, 5 steps): 9 s on 16 vCPUs (AMD EPYC).", "Our DFT code, r²SCAN single point with band energies (20 atoms, 144 k-points, bands at 114 k-points): 13 s on 16 vCPUs (AMD EPYC).", "Our DFT code, r²SCAN single point with density of states (20 atoms, 90 k-points, 720-point k-mesh for the density of states): 10 s on 16 vCPUs (AMD EPYC).", "Our DFT code, r²SCAN+SOC single point with density of states (20 atoms, 90 k-points, 720-point k-mesh for the density of states): 42 s on 16 vCPUs (AMD EPYC).", "Together these used 30 vCPU-minutes."]}}